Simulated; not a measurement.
{"formula": "Cs2Sr2BiAs", "space_group": "P4mm", "property": "relaxed structure and formation energy", "method": {"name": "r²SCAN+rVV10", "program": "dft"}, "notes": ["A learned potential took the relaxation's first steps, and DFT finished it. No distortion of lower symmetry was looked for, except any that an order of spins or orbitals brings, so the crystal may be unstable against one.", "The values with spin–orbit coupling rest on a further run, with no atom moved. All the others leave it out.", "The hull is built from a list of measured and predicted phases of these elements, in the same method. Most of those were relaxed by a learned potential and then loosely by DFT, which in a few left the potential's cell as it was.", "Without spin–orbit coupling, which lowers free atoms of Tl, Pb, Bi and Po, the cohesive energy is too high.", "A label such as Cs1 counts that element's sites, in the structure's order.", "Our list of phases has no other structure of this formula, so none was compared.", "Without spin–orbit coupling, the gap in r²SCAN+rVV10 of a compound of Pb, Bi or Po can be far wider than the real one, as it is in PbTe and Bi₂Te₃.", "With spin–orbit coupling a gap in r²SCAN+rVV10 is usually too narrow, so it needn't be nearer the real one than the gap without."], "values": {"formation_energy_eV_per_atom": -0.953, "energy_above_hull_meV_per_atom": 19, "cohesive_energy_eV_per_atom": 2.79, "band_gap_eV": 1.36, "gap_is_direct": true, "least_direct_gap_eV": 1.36, "density_g_per_cm3": 4.49, "volume_Å3_per_atom": 44.69, "magnetic_order": "none", "formation_energy_with_spin_orbit_eV_per_atom": -0.945, "band_gap_with_spin_orbit_eV": 0.99, "least_direct_gap_with_spin_orbit_eV": 0.99, "dimensions_of_bonding": 3, "is_polar": true, "nearest_neighbours_Å": {"Sr–As": 3.15, "Sr–Bi": 3.35, "Cs–Bi": 3.73, "Cs–As": 3.76}, "neighbours": {"Cs1": "1 Bi at 3.73 Å, 4 Sr at 4.13 Å, 4 As at 4.25 Å and 4 Cs at 4.50 Å", "Cs2": "1 As at 3.76 Å, 4 Bi at 4.24 Å, 4 Sr at 4.41 Å and 4 Cs at 4.50 Å", "Sr": "2 As at 3.15 Å, 2 Bi at 3.35 Å, 4 Sr at 3.94 Å and 2 Cs at 4.13 Å", "Bi": "4 Sr at 3.35 Å and 5 Cs (1 at 3.73 and 4 at 4.24 Å) [1 more Cs at 4.91 Å]", "As": "4 Sr at 3.15 Å and 5 Cs (1 at 3.76 and 4 at 4.25 Å)"}, "lowest_mixture_of_other_formulas": [{"formula": "Sr3As2", "space_group": "Pnma", "share_of_atoms": 0.417, "formation_energy_eV_per_atom": -1.357, "structure_is_by_analogy": true}, {"formula": "Cs3Bi", "space_group": "Fm-3m", "share_of_atoms": 0.333, "formation_energy_eV_per_atom": -0.538, "structure_is_from": "the Materials Project"}, {"formula": "CsSrBi", "space_group": "P4/nmm", "share_of_atoms": 0.25, "formation_energy_eV_per_atom": -0.908, "structure_is_from": "OQMD"}], "energy_above_that_mixture_meV_per_atom": 19}, "structure": {"cell": {"a": 5.572, "c": 8.637}, "sites": [["Cs", "1a", 0, 0, 0], ["Cs", "1b", 0.5, 0.5, 0.2515], ["Sr", "2c", 0.5, 0, 0.6469], ["Bi", "1a", 0, 0, 0.4314], ["As", "1b", 0.5, 0.5, 0.8159]], "relaxed_in": "r²SCAN+rVV10", "before_relaxation": {"source": "a calculated one from the Open Quantum Materials Database", "space_group": "P4mm", "cell": {"a": 5.621, "c": 8.722}, "sites": [["Cs", "1a", 0, 0, 0], ["Cs", "1b", 0.5, 0.5, 0.2521], ["Sr", "2c", 0.5, 0, 0.647], ["Bi", "1a", 0, 0, 0.4294], ["As", "1b", 0.5, 0.5, 0.8159]]}}, "notes_on_the_results": {"notes": ["The formation energy is relative to bcc Cs, fcc Sr (ferromagnetic in r²SCAN+rVV10, unlike the real metal; the moments lower that metal by about 8 meV per Sr atom), rhombohedral Bi and grey As.", "No moments survive from a start with parallel spins.", "The band gap is direct, at Γ."], "on_the_method": {"known_error": "On compounds with a large volume per atom in our tests, it missed measured formation enthalpies by 0.06 eV per atom and volumes by 1.7% on average. Its competing phases and elements may have used any of our builds. Put on one zero, their energies agreed within 0.13 meV per atom in nine of ten, but about one magnetic run in fifty ended in another state."}}, "run_times": {"relaxation_and_ground_state": ["The learned potential PET-MAD, first guess at the structure, which DFT may not use (6 atoms): 16 s on 4 vCPUs (Intel Xeon).", "r²SCAN+rVV10 single point, 2 runs (6 atoms, 36 k-points): 5 s and 6 s (spin-polarised) on 4 vCPUs (AMD EPYC).", "r²SCAN+rVV10 relaxation, 2 runs (6 atoms): 8 s (36 k-points, 6 steps) and 9 s (150 k-points, 2 steps) on 4 vCPUs (AMD EPYC).", "r²SCAN+rVV10 single point with band energies, 2 runs (6 atoms, 36 k-points): 4 s (bands at 6 k-points) and 8 s (bands at 43 k-points) on 4 vCPUs (AMD EPYC).", "r²SCAN+rVV10+SOC single point with band energies (6 atoms, 36 k-points, bands at 9 k-points): 11 s on 4 vCPUs (AMD EPYC).", "r²SCAN+rVV10+SOC single point with band energies (6 atoms, 36 k-points, with a search for the band edges over many further k-points): 11 s on 16 vCPUs (Intel Xeon).", "Together these used 7.4 vCPU-minutes."]}}